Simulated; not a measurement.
{"what": "The passage of one Li atom through monolayer 1T-HfSe₂ with two Se vacancies, one in each face and as close as they can be.", "series": ["Metals through monolayer 1T-HfSe₂ with two Se vacancies, one in each face and as close as they can be (the metal changes)", "Li through openings in monolayer 1T-HfSe₂ (the opening changes)", "Li through sheets with two chalcogen vacancies, one in each face and as close as they can be (the sheet changes)"], "method": "Plane-wave PAW DFT in our DFT code, with a smooth cutoff about 450 eV, Gaussian smearing of 0.01 eV, a dipole correction and a search for lower electronic states at each minimum and top. Structures, and every value that names no other method, are from r²SCAN+rVV10 on Γ alone, at its own lattice constant. The values of HSE06+rVV10, rev-vdW-DF2, RPBE are single points at those structures, and not their own minima or saddles. HSE06's rVV10 has our DFT code's own fitted damping. RPBE has no dispersion. Each value under energies includes the change that r²SCAN+rVV10 gave on a Γ-centred 3×3 k-mesh. The periodic cell is neutral, with one guest, and the sheet free-standing, with no substrate, metal film or field. Energies are static, with no zero-point or thermal terms, and with collinear spin and no spin–orbit coupling.", "search": "The learned potential PET-MAD-S 1.6 proposed the structures: it dropped the atom on up to ten spots of each face (or of one, where they're alike) and put it at 16 random places in the sheet, all within 3.5 Å of the defect's middle, and relaxed 5 ways through, of which 1 had its minima relaxed in DFT. The minima and tops given here were then relaxed in r²SCAN+rVV10, with every atom free and the cell fixed, the tops by a climbing elastic band. The atom was also dropped into the widest channel in r²SCAN+rVV10 itself. The path is the lowest over all those hops, which may be joined through copies by symmetry. Hops that looked far lower than the highest weren't climbed. No path was tried on which the atom stays behind in place of one of the sheet's, so a lower route may exist. The landings and the path were chosen on the coarser k-mesh. In choosing the deepest minimum, two more within 0.15 eV of the lowest were also compared on the finer one.", "lab_check": "The barriers are unchecked, as we found no measured one for a metal's passage through a known opening. Against related measurements, mostly on supported sheets or bulk crystals, r²SCAN+rVV10 missed two of our marks. Taking a top under the free atom's energy plus 0.3 eV as passable, it gave 4 of 5 reported outcomes (3 of them inferred with DFT's help), but not the only one that was blocked, Au at bilayer silica. For K on graphene it gave a binding 46% (0.46 eV) stronger, and a height just over 7% lower, than those on graphite, against marks of 25% and 7%. It met our marks on 6 bond lengths in graphene's holes (1.2% off on average; 4 are EXAFS fits of N-doped carbon powders) and on adatoms' sites and magnetism (5 of 6 right, but not Co's site).", "known_errors": "The search can miss a lower path or minimum. A second one, with other random starts and twice the effort, moved 5 of 58 random cases' barriers by over 0.1 eV: one down by 0.4 eV (53%), and four up by 8 to 14%. Another learned potential led DFT to a barrier over 0.1 eV lower in 2 of 27 (by 4 to 5%), and to such a deeper minimum in 1 of 28 (by 7% of its binding). Cells about twice as large moved 10 barriers by 0.05 eV on average (1.5% of their mean, but 45% of the smallest), and their binding energies by up to 7%, though the cases that depend most on the k-mesh weren't among them. In 4 cases VASP, on the same structures, differed by up to 0.02 eV in the barrier (at most 8%) and up to 0.13 eV in the binding energy (29% of that one).", "definitions": "A minimum counts if the guest has pulled none of the sheet's atoms from its place and lies within 4.3 Å of the defect's axis, or else only where no other was found. A landing is the lowest such one that an atom dropped from that side relaxed into, which can lie within the sheet, or at which the proposed paths stopped at over 2.1 Å from the middle on that side, if the way from there has the same top. A barrier is the path's top over that landing, so it leaves out the energy to get away again afterwards. The binding energy is the free atom's and the empty sheet's, less that of the deepest minimum that counts, which needn't lie on the path. A height is over the sheet's middle plane, as that lies about the atom. The solid metal is bcc Li.", "empty_sheet": {"cell": "Hf16Se30", "unstrained_lattice_constant_A": 3.755, "faces_are_alike": true, "widest_straight_channel_radius_to_the_nuclei_A": 2.28, "cell_moment_muB": {"r²SCAN+rVV10": 2.0, "HSE06+rVV10": 2.0, "rev-vdW-DF2": 2.0, "RPBE": 2.0}, "about_the_moments": "On the finer k-mesh r²SCAN+rVV10 gives the cell 1.78 μB, so these moments, and the splitting of any levels, come partly from the coarser one.", "highest_filled_and_lowest_empty_level_from_the_upper_vacuum_eV": {"r²SCAN+rVV10": [-4.89, -4.8], "HSE06+rVV10": [-4.94, -4.68]}, "about": "This is the lowest form that was found from starts near the plain cut. One whose atoms have hopped to other sites could be lower.", "largest_move_as_the_opening_relaxed_A": 0.4}, "free_atom_moment_muB": {"r²SCAN+rVV10": 1.0, "HSE06+rVV10": 1.0, "rev-vdW-DF2": 1.0, "RPBE": 1.0}, "energies": {"barrier_from_above_eV": {"r²SCAN+rVV10": 1.31, "HSE06+rVV10": 1.35, "rev-vdW-DF2": 0.96, "RPBE": 1.13}, "binding_energy_eV": {"r²SCAN+rVV10": 2.4, "HSE06+rVV10": 2.44, "rev-vdW-DF2": 2.32, "RPBE": 2.1}, "top_over_the_free_atom_eV": {"r²SCAN+rVV10": -1.09, "HSE06+rVV10": -1.09, "rev-vdW-DF2": -1.36, "RPBE": -0.97}, "deepest_minimum_over_the_solid_metal_eV": {"r²SCAN+rVV10": -0.78}, "top_over_the_solid_metal_eV": {"r²SCAN+rVV10": 0.53}, "deepest_minimum_over_an_adatom_on_the_perfect_sheet_eV": {"r²SCAN+rVV10": 0.28, "HSE06+rVV10": 0.19, "rev-vdW-DF2": 0.35, "RPBE": 0.35}, "top_over_an_adatom_on_the_perfect_sheet_eV": {"r²SCAN+rVV10": 1.6, "HSE06+rVV10": 1.54, "rev-vdW-DF2": 1.31, "RPBE": 1.47}}, "agreement": {"barrier_from_above": "The 4 functionals span 0.39 eV (30% of r²SCAN+rVV10's value), and agree on the sign.", "binding_energy": "The 4 functionals span 0.34 eV (14% of r²SCAN+rVV10's value), and agree on the sign.", "top_over_the_free_atom": "The 4 functionals span 0.39 eV (36% of r²SCAN+rVV10's value), and agree on the sign."}, "rates": {"about": "log₁₀ of the passages a second of an atom at the upper landing, by Arrhenius's law with an assumed, and not calculated, attempt frequency of 10¹³ per second. It leaves out getting away on the far side, and the atom's leaving by easier ways.", "at_100_C": {"r²SCAN+rVV10": -4.7, "HSE06+rVV10": -5.2, "rev-vdW-DF2": 0.0, "RPBE": -2.3, "spread_in_decades": 5.3}, "at_400_C": {"r²SCAN+rVV10": 3.2, "HSE06+rVV10": 2.9, "rev-vdW-DF2": 5.8, "RPBE": 4.5, "spread_in_decades": 2.9}}, "landing_from_above": {"height_A": 2.27, "nearest_neighbours_A": {"Se": [2.51, 2.51], "Hf": [3.19, 3.19]}, "guest_hirshfeld_moment_muB": 0.02, "guest_bader_charge_e": 0.89, "largest_move_of_a_sheet_atom_A": 0.19, "cell_moment_muB": {"r²SCAN+rVV10": 1.0, "HSE06+rVV10": 1.0, "rev-vdW-DF2": 1.0, "RPBE": 1.0}, "highest_filled_and_lowest_empty_level_from_the_upper_vacuum_eV": {"r²SCAN+rVV10": [-4.61, -4.5], "HSE06+rVV10": [-4.66, -4.38]}}, "top_of_the_path": {"height_A": -0.0, "nearest_neighbours_A": {"Se": [2.79, 2.8, 2.81, 2.81], "Hf": [2.9, 2.93]}, "guest_hirshfeld_moment_muB": 0.03, "guest_bader_charge_e": 0.89, "largest_move_of_a_sheet_atom_A": 0.72, "cell_moment_muB": {"r²SCAN+rVV10": 1.0, "HSE06+rVV10": 1.0, "rev-vdW-DF2": 1.0, "RPBE": 1.0}, "about_the_moments": "On the finer k-mesh r²SCAN+rVV10 gives the cell 1.89 μB, so these moments, and the splitting of any levels, come partly from the coarser one.", "highest_filled_and_lowest_empty_level_from_the_upper_vacuum_eV": {"r²SCAN+rVV10": [-4.93, -4.8], "HSE06+rVV10": [-4.99, -4.7]}, "energy_of_bending_the_sheet_alone_eV": 0.86}, "path": {"about": "From above to below, in r²SCAN+rVV10, without the finer mesh. Energies count from the landing from above, and the images' include the smearing's entropy.", "steps": [{"minimum_eV": 0.0, "height_A": 2.27, "nearest_neighbours_A": {"Se": [2.51, 2.51], "Hf": [3.19, 3.19]}}, {"hop": "climbed", "top_eV": 1.29, "images_height_A": [2.27, 1.88, 1.42, 0.82, -0.0, -0.73, -1.45, -1.9, -2.27], "images_eV": [0.0, 0.22, 0.73, 1.19, 1.29, 1.22, 0.7, 0.21, 0.0], "images_cell_moment_muB": [1.0, 1.0, 1.0, 1.0, 1.0, 1.0, 1.0, 1.0, 1.0]}, {"minimum_eV": 0.0, "height_A": -2.27, "nearest_neighbours_A": {"Se": [2.51, 2.51], "Hf": [3.19, 3.19]}}], "crosses_this_far_from_the_axis_A": 0.0}, "structures": {"about": "Cartesian positions in Å, from r²SCAN+rVV10, of the guest and of 24 of the sheet's atoms about its way.", "cell": [[15.019, 0.0, 0.0], [-7.51, 13.007, 0.0], [0.0, 0.0, 17.0]], "empty": ["Hf -1.10 1.91 0.00", "Hf -2.87 4.96 0.00", "Se -0.92 3.84 1.60", "Se -2.86 2.72 -1.60", "Hf 2.87 -4.96 0.00", "Hf 1.10 -1.91 0.00", "Se 2.86 -2.72 1.60", "Se 0.92 -3.84 -1.60", "Hf 3.10 1.79 -0.24", "Se 4.64 0.57 1.47", "Se 2.68 -0.51 -1.49", "Hf 0.95 4.90 -0.06", "Se 2.81 3.73 1.47", "Se 0.90 2.58 -1.49", "Hf 4.72 -1.63 -0.06", "Se 4.85 2.80 -1.69", "Se -4.85 -2.80 1.69", "Hf -4.72 1.63 0.06", "Se -2.68 0.51 1.49", "Se -4.64 -0.57 -1.47", "Hf -0.95 -4.90 0.06", "Hf -3.10 -1.79 0.24", "Se -0.90 -2.58 1.49", "Se -2.81 -3.73 -1.48"], "landing_from_above": ["Li -0.41 -0.23 2.25", "Hf -0.97 1.90 -0.05", "Hf -2.87 4.95 -0.03", "Se -0.90 3.82 1.57", "Se -2.85 2.70 -1.58", "Hf 2.85 -4.96 -0.02", "Hf 1.16 -1.80 -0.05", "Se 2.86 -2.69 1.57", "Se 0.91 -3.82 -1.58", "Hf 2.94 1.70 -0.19", "Se 4.60 0.54 1.50", "Se 2.77 -0.53 -1.60", "Hf 0.96 4.93 -0.08", "Se 2.77 3.72 1.50", "Se 0.92 2.66 -1.61", "Hf 4.75 -1.63 -0.08", "Se 4.77 2.75 -1.60", "Se -4.85 -2.80 1.74", "Hf -4.73 1.66 0.04", "Se -2.66 0.54 1.49", "Se -4.62 -0.57 -1.45", "Hf -0.93 -4.92 0.04", "Hf -3.11 -1.79 0.28", "Se -0.86 -2.58 1.49", "Se -2.80 -3.72 -1.45"], "top_of_the_path": ["Li -0.01 0.02 0.00", "Hf -1.46 2.53 0.00", "Hf -2.97 5.15 0.00", "Se -1.01 4.16 1.83", "Se -3.10 2.95 -1.83", "Hf 2.97 -5.15 0.00", "Hf 1.45 -2.51 0.00", "Se 3.09 -2.95 1.82", "Se 1.02 -4.15 -1.83", "Hf 3.11 1.82 0.01", "Se 4.69 0.56 1.61", "Se 2.49 -0.53 -1.15", "Hf 0.93 4.96 0.18", "Se 2.85 3.80 1.65", "Se 0.80 2.44 -1.13", "Hf 4.77 -1.70 0.17", "Se 4.75 2.75 -1.59", "Se -4.76 -2.74 1.59", "Hf -4.76 1.67 -0.18", "Se -2.51 0.53 1.14", "Se -4.71 -0.57 -1.65", "Hf -0.92 -4.98 -0.17", "Hf -3.13 -1.79 -0.01", "Se -0.79 -2.42 1.14", "Se -2.83 -3.79 -1.61"]}, "run_times": ["relaxation with r²SCAN+rVV10 in our DFT code (3 atoms): 8 s on 8 vCPUs (AMD EPYC).", "starting structures, relaxed by the learned potential PET-MAD-S 1.6 (46 atoms): 51 s on 4 vCPUs (AMD EPYC).", "r²SCAN+rVV10 relaxations in our DFT code, with searches for lower electronic states, 22 runs (46 to 47 atoms): 120 to 891 s each on 16 vCPUs (AMD EPYC).", "a search for resting places and paths, by the learned potential PET-MAD-S 1.6 (47 atoms): 123 s on 8 vCPUs (Intel Xeon).", "r²SCAN+rVV10 climbing elastic band in our DFT code, with a search for lower electronic states at its top (47 atoms): 1,336 s on 16 vCPUs (AMD EPYC).", "single points in our DFT code, with searches for lower electronic states, by r²SCAN+rVV10, rev-vdW-DF2, RPBE, 6 runs (1 to 47 atoms): 48 to 4,160 s each on 16 vCPUs (AMD EPYC, Intel Xeon 6975P-C, Intel Xeon Platinum 8259CL).", "HSE06+rVV10 single point in our DFT code, started from r²SCAN+rVV10's, with searches for lower electronic states, 4 runs (1 to 47 atoms): 12 to 53 s each on one H200.", "single points in our DFT code, with searches for lower electronic states, by r²SCAN+rVV10 (46 atoms): 114 s on 16 vCPUs (AMD EPYC).", "r²SCAN+rVV10 relaxation of the solid metal in our DFT code (1 atoms): 15 s on 8 vCPUs (AMD EPYC)."]}